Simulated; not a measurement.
{"formula": "Cs2SnS3", "space_group": "C2/m", "property": "relaxed structure and formation energy", "method": {"name": "r²SCAN+rVV10", "program": "dft", "known_error": "On compounds with a large volume per atom in our tests, it missed measured formation enthalpies by 0.06 eV per atom and volumes by 1.7% on average. Its competing phases and elements may have used any of our builds. Put on one zero, their energies agreed within 0.13 meV per atom in nine of ten, but about one magnetic run in fifty ended in another state."}, "notes": ["A learned potential took the relaxation's first steps, and DFT finished it. No distortion of lower symmetry was looked for, except any that an order of spins or orbitals brings, so the crystal may be unstable against one.", "The values with spin–orbit coupling rest on a further run, with no atom moved. All the others leave it out.", "The hull is built from a list of measured and predicted phases of these elements, in the same method. Most of those were relaxed by a learned potential and then loosely by DFT, which in a few left the potential's cell as it was.", "A label such as Cs1 counts that element's sites, in the structure's order.", "The formation energy is relative to bcc Cs, grey Sn and orthorhombic S₈.", "The gap in r²SCAN+rVV10 is typically 20 to 30% too narrow, by our tests."], "caution": "Some of these results are doubtful; see the notes after them.", "structure": {"cell": {"a": 14.172, "b": 7.244, "c": 10.157, "beta": 124.76}, "sites": [["Cs", "4i", 0.0808, 0, 0.3609], ["Cs", "4i", 0.307, 0, 0.1848], ["Sn", "4i", 0.3787, 0, 0.811], ["S", "4g", 0, 0.25, 0], ["S", "4i", 0.1995, 0, 0.7726], ["S", "4i", 0.3862, 0, 0.5869]], "relaxed_in": "r²SCAN+rVV10", "before_relaxation": {"source": "a calculated one, made by putting other elements into a structure from the Materials Project or the Crystallography Open Database and relaxing it with the learned potential PET-OMat", "space_group": "C2/m", "cell": {"a": 14.606, "b": 7.421, "c": 10.439, "beta": 125.21}, "sites": [["Cs", "4i", 0.0814, 0, 0.3653], ["Cs", "4i", 0.3164, 0, 0.189], ["Sn", "4i", 0.3782, 0, 0.8151], ["S", "4g", 0, 0.2541, 0], ["S", "4i", 0.2025, 0, 0.7779], ["S", "4i", 0.3832, 0, 0.593]]}}, "values": {"formation_energy_eV_per_atom": -1.16, "energy_above_hull_meV_per_atom": 0, "cohesive_energy_eV_per_atom": 3.54, "band_gap_eV": 2.83, "gap_is_direct": true, "least_direct_gap_eV": 2.83, "density_g_per_cm3": 3.73, "volume_Å3_per_atom": 35.69, "magnetic_order": "none", "formation_energy_with_spin_orbit_eV_per_atom": -1.159, "band_gap_with_spin_orbit_eV": 2.84, "least_direct_gap_with_spin_orbit_eV": 2.84, "dimensions_of_bonding": 3, "is_polar": false, "nearest_neighbours_Å": {"Sn–S": 2.34, "Cs–S": 3.39}, "neighbours": {"Cs1": "7 S at 3.39 to 3.65 Å", "Cs2": "7 S at 3.55 to 4.05 Å [2 more S at 4.49 Å]", "Sn": "4 S (2 at 2.34 and 2 at 2.48 Å) [SnS₄ tetrahedron, angles 94 to 119°]", "S1": "2 Sn at 2.48 Å (86° apart) and 4 Cs (2 at 3.64 and 2 at 4.05 Å)", "S2": "1 Sn at 2.34 Å and 5 Cs at 3.39 to 3.65 Å", "S3": "1 Sn at 2.34 Å and 5 Cs at 3.56 to 3.65 Å"}, "shortest_distances_of_other_pairs_Å": {"Sn–Sn": 3.39}, "lowest_mixture_of_other_formulas": [{"formula": "Cs6Sn2S7", "space_group": "P2_12_12_1", "share_of_atoms": 0.625, "formation_energy_eV_per_atom": -1.245, "structure_is_by_analogy": true}, {"formula": "Cs2Sn2S5", "space_group": "C2/c", "share_of_atoms": 0.375, "formation_energy_eV_per_atom": -0.945, "structure_is_by_analogy": true}], "energy_above_that_mixture_meV_per_atom": -28}, "notes_on_the_results": {"notes": ["Through its 4 S, Sn shares an edge with 1 Sn. That count leaves out Cs.", "Another structure of this formula, one built by analogy with a form of K₂SnS₃, in space group P-1, is level with the crystal, and has nearly the same volume.", "The relaxed crystal is itself among the listed phases, one built by analogy with a form of Cs₂SnSe₃.", "No moments survive from a start with parallel spins.", "The band gap is direct, at Γ."]}, "run_times": {"relaxation_and_ground_state": ["r²SCAN+rVV10 single point, 2 runs (12 atoms): 9 s (24 k-points, spin-polarised) and 13 s (18 k-points) on 4 vCPUs (Intel Xeon).", "r²SCAN+rVV10 relaxation (12 atoms, 24 k-points, 8 steps): 19 s on 4 vCPUs (Intel Xeon 6975P-C).", "r²SCAN+rVV10 relaxation (12 atoms, 100 k-points, 2 steps): 8 s on 16 vCPUs (Intel Xeon).", "r²SCAN+rVV10 single point with band energies, 2 runs (12 atoms, 30 k-points): 8 s (bands at 5 k-points) and 96 s (bands at 65 k-points) on 4 vCPUs (AMD EPYC).", "r²SCAN+rVV10+SOC single point with band energies (12 atoms, 18 k-points, bands at 9 k-points): 45 s on 4 vCPUs (Intel Xeon Platinum 8488C).", "Together these used 15 vCPU-minutes."]}}